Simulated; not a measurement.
{"formula": "Na2InBS4", "space_group": "I-4", "property": "effective masses", "method": {"name": "r²SCAN without spin–orbit coupling or phonons, as the bare bands' conductivity masses, averaged over each edge's carriers at 300 K", "program": "The DFT code and BoltzTraP2 26.3.1", "known_error": "In our tests against HSE06 with spin–orbit coupling, r²SCAN's mean masses were 8% off for the electrons of 12 semiconductors and 13% off for the holes of nine, which were mostly too light."}, "notes": ["A carrier's mass is the harmonic mean over directions.", "The distance to the next band is the least at one k-point, among the states within 0.1 eV of the edge.", "The remaining notes are on the crystal's structure and ground state.", "The gap in r²SCAN is typically 20 to 30% too narrow, by our tests."], "structure": {"cell": {"a": 6.237, "c": 8.84}, "sites": [["Na", "2a", 0, 0, 0], ["Na", "2c", 0, 0.5, 0.25], ["In", "2b", 0, 0, 0.5], ["B", "2d", 0, 0.5, 0.75], ["S", "8g", 0.1755, 0.2976, 0.6376]], "relaxed_in": "r²SCAN", "starting_structure": "a calculated one from the Alexandria database"}, "values": {"electron_mass_mₑ": 0.38, "electron_masses_by_direction_mₑ": {"in the ab plane": 0.38, "along c": 0.37}, "electron_density_of_states_mass_mₑ": 0.36, "effective_density_of_conduction_states_at_300_K_per_cm3": 5.4e+18, "conduction_bottom_at": "Γ", "distance_to_the_next_conduction_band_eV": 0.94, "hole_mass_mₑ": 0.77, "hole_masses_by_direction_mₑ": {"in the ab plane": 1.1, "along c": 0.47}, "hole_density_of_states_mass_mₑ": 0.77, "effective_density_of_valence_states_at_300_K_per_cm3": 1.7e+19, "valence_top_at": "Γ", "distance_to_the_next_valence_band_eV": 0.47}, "ground_state": {"method": "r²SCAN", "program": "dft", "energy_above_hull_meV_per_atom": 73, "magnetic_order": "none"}, "run_times": {"this_property": ["r²SCAN single point with band energies, 3 runs (8 atoms, 4×4×4 k-mesh): from 9 s (bands at 40 k-points) to 16 s (bands at 133 k-points) on 4 vCPUs (Intel Xeon), summing to 36 s.", "r²SCAN single point with band energies, 3 runs (8 atoms, 4×4×4 k-mesh): from 5 s (bands at 320 k-points) to 12 s (bands at 221 k-points) on 16 vCPUs, summing to 27 s.", "BoltzTraP2, band interpolation and Boltzmann transport (8 atoms, 3 bands, 418 irreducible k-points): 20 s on 4 vCPUs (Intel Xeon).", "Together these used 11 vCPU-minutes."]}}